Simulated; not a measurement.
{"formula": "C4H6ClLiN2", "space_group": "Pca2_1", "property": "Pockels effect", "method": {"name": "r²SCAN perturbation theory for χ⁽²⁾, the Raman tensors and the Born charges, and r²SCAN+rVV10 finite displacements for the vibrations at Γ, in a clamped cell at 0 K and at low optical frequency", "program": "The DFT code, with our own scripts for combining those by Veithen, Gonze and Ghosez's formula", "known_error": "The error of these figures isn't known, since our tests against measurement counted no such run."}, "notes": ["The remaining notes are on the crystal's structure and ground state.", "The gap in r²SCAN+rVV10 is typically 20 to 30% too narrow, by our tests."], "structure": {"cell": {"a": 7.314, "b": 12.558, "c": 7.405}, "sites": [["Li", "4a", 0.0927, 0.2463, 0], ["C", "4a", 0.0432, 0.8801, 0.0411], ["C", "4a", 0.0481, 0.9942, 0.0242], ["C", "4a", 0.0826, 0.5476, 0.0289], ["C", "4a", 0.2288, 0.6219, -0.0008], ["N", "4a", 0.0535, 0.0856, 1.0103], ["N", "4a", 0.1517, 0.6804, 0.4777], ["H", "4a", -0.0303, 0.5884, 0.097], ["H", "4a", 0.0009, 0.8435, 0.9137], ["H", "4a", 0.0552, 0.1436, 0.6446], ["H", "4a", 0.0343, 0.5173, 0.8995], ["H", "4a", 0.1321, 0.4806, 0.1101], ["H", "4a", 0.1786, 0.8507, 0.0776], ["Cl", "4a", 0.22, 0.3035, 0.2688]], "relaxed_in": "r²SCAN+rVV10", "starting_structure": "a measured one from the Crystallography Open Database"}, "values": {"largest_r_pm_per_V": null, "largest_n3r_pm_per_V": null, "largest_n3r_over_the_permittivity_along_the_field_pm_per_V": null}, "ground_state": {"method": "r²SCAN+rVV10", "program": "dft", "energy_above_hull_meV_per_atom": 210, "magnetic_order": "none"}, "notes_on_the_results": {"notes": ["This run failed a check, so its figures are only in these notes, as calculated, and aren't given as values. A polar vibration, at 38 cm⁻¹, is too near zero to tell whether the crystal would distort, since for such a vibration a real frequency under 56 cm⁻¹ can't be told from an imaginary one. That vibration's kinetic energy is 31% Cl, 28% C, 25% N and 14% H. The polar vibrations' springs are so weak, above all that of the one at 38 cm⁻¹, that an error of 0.06 eV/Å² in the force constants could change the result by more than a quarter.", "The electrons' response keeps r²SCAN's own gap, which is about 5.1 eV on its k-mesh, though a mesh can miss the band edges. The cell is clamped, as above its acoustic resonances, so the part that a piezoelectric strain adds is left out.", "r in pm/V, with its electrons' and its ions' parts in brackets, and x, y and z along a, b and c: r₃₃ = −3.78 (−0.26, −3.52), r₂₃ = +2.81 (−0.41, +3.22), r₁₃ = −0.71 (−0.21, −0.50), r₅₁ = −0.46 (−0.23, −0.23), r₄₂ = −0.28 (−0.49, +0.21), and symmetry gives the rest.", "The largest coefficient for any polarisation of the light and direction of the field is 3.78 pm/V, for light polarised along c and a field along c. The clamped permittivity along that field is 4.59.", "Of that coefficient, taken as positive, the electrons give +0.26 pm/V and the ions +3.52. The ions' largest part comes from the vibration at 38 cm⁻¹ (+2.87 pm/V, with its kinetic energy 31% on Cl, 28% on C, 25% on N and 14% on H). With the force constants stiffer by an assumed error of 0.06 eV/Å², the largest r would be about 1.66 pm/V. With them as much softer, it could change far more.", "The electrons' refractive index n at low frequency is 1.502 for light polarised along a, 1.586 along b and 1.442 along c. A field E changes the refractive index n by −n³rE/2.", "The product n³r reaches 11.3 pm/V, for about the same light and field as r.", "The ratio of n³r to the clamped permittivity along the field reaches 2.47 pm/V, for about the same light and field as r.", "The CN groups and groups that contain hydrogen are held in one orientation here. In a real crystal such groups often turn or are disordered, which can average their share of the effect away.", "The remaining notes are on the crystal's structure and ground state.", "Its volume ends 8% smaller than in the measured structure from which it began. The calculation leaves out thermal and zero-point expansion."]}, "run_times": {"this_property": ["r²SCAN DFPT Raman tensors and χ⁽²⁾ with their ground state (56 atoms, 18 k-points, further k-points of its own for the field's response): 2.8 min on 16 vCPUs (Intel Xeon).", "r²SCAN+rVV10 finite-difference Γ-point phonons with their ground state (56 atoms, 18 k-points): 6.9 min on 16 vCPUs (AMD EPYC).", "r²SCAN DFPT permittivity and Born charges with their ground state (56 atoms, 18 k-points, further k-points of its own for the field's response): 45 s on 16 vCPUs (Intel Xeon).", "Together these used 2.8 vCPU-hours."]}}